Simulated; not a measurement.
{"formula": "Mg2P2O7", "space_group": "C2/m", "property": "phonon spectrum", "method": {"name": "harmonic phonons by finite displacements in r²SCAN", "program": "Our DFT code for the forces and phonopy 4.13 for the interpolation, with our own scripts for the force constants and sums", "known_error": "In our tests of r²SCAN, 11 of 136 crystals with a measured structure had an imaginary mode, and in 7 crystals whose lowest mode was at 20i to 73i cm⁻¹, VASP's lay within 9 cm⁻¹ of it."}, "notes": ["The force constants are from frozen waves at 9 distinct wavevectors, on a superlattice that is at least 10 Å across.", "The LO–TO splitting is from Born charges and ε∞ found by perturbation theory in our DFT code with r²SCAN.", "The optical frequencies at Γ are without the shift of the longitudinal modes.", "The zone's boundary is listed only where a wave doubles the cell.", "The dispersion's lines are in the reciprocal axes of the conventional cell, and run from Γ up to the wave that doubles the primitive cell. A point with * is interpolated, which is least sure for the lowest branches, and can make a real mode imaginary. At ζ = 0 the longitudinal modes have their shift for that direction.", "A negative frequency is an imaginary one.", "Wavevectors q are in the reciprocal axes of the conventional cell. After ≡ comes the shortest equivalent one.", "The remaining notes are on the crystal's structure and ground state.", "The gap in r²SCAN is typically 20 to 30% too narrow, by our tests."], "caution": "Some of these results are doubtful; see the notes after them.", "values": {"has_imaginary_modes": true, "most_imaginary_frequency_cm-1": -28, "most_imaginary_at": "q = (1, 0, 1/2) ≡ (0, 1, 1/2)", "highest_frequency_cm-1": 1244, "optical_frequencies_at_gamma_cm-1": [68, 144, 196, 206, 214, 248, 248, 253, 358, 371, 383, 397, 398, 414, 432, 435, 481, 524, 536, 551, 571, 572, 727, 951, 1050, 1080, 1095, 1122, 1135, 1142], "highest_longitudinal_frequency_at_gamma_cm-1": 1244, "frequencies_at_zone_boundary_cm-1": {"q = (1, 0, 1/2) ≡ (0, 1, 1/2)": [-28, 126, 149, 160, 170, 186, 193, 213, 226, 233, 247, 344, 371, 378, 396, 397, 410, 420, 430, 443, 526, 548, 553, 587, 599, 744, 960, 1045, 1103, 1121, 1127, 1148, 1166], "q = (1/2, 1/2, 1/2)": [6, 99, 165, 177, 186, 199, 217, 220, 250, 277, 286, 304, 341, 361, 378, 394, 405, 417, 432, 436, 537, 566, 582, 586, 621, 717, 960, 1045, 1088, 1116, 1136, 1166, 1180], "q = (0, 0, 1/2)": [53, 136, 157, 172, 180, 183, 193, 250, 267, 281, 315, 321, 335, 362, 371, 381, 410, 421, 434, 467, 521, 559, 565, 581, 583, 735, 981, 1038, 1094, 1097, 1111, 1131, 1240], "q = (1/2, 1/2, 0)": [58, 103, 126, 171, 185, 187, 206, 209, 236, 272, 300, 322, 326, 354, 395, 402, 413, 442, 447, 464, 534, 536, 573, 604, 623, 716, 973, 1048, 1097, 1120, 1126, 1144, 1211], "q = (1, 0, 0) ≡ (0, 1, 0)": [97, 128, 141, 148, 178, 189, 225, 250, 259, 268, 275, 314, 329, 354, 385, 398, 423, 442, 444, 462, 525, 538, 552, 552, 621, 743, 975, 1047, 1075, 1090, 1136, 1158, 1200]}, "dispersion_cm-1": {"(ζ, 0, 0)": {"ζ = 0": [0, 0, 0, 68, 144, 196, 214, 248, 248, 248, 253, 367, 371, 383, 397, 398, 414, 432, 449, 481, 536, 551, 571, 572, 652, 727, 987, 1050, 1080, 1122, 1125, 1135, 1224], "ζ = 1/2*": [69, 94, 133, 147, 182, 198, 207, 225, 227, 250, 281, 315, 363, 370, 380, 406, 419, 437, 449, 465, 532, 535, 563, 606, 626, 729, 986, 1048, 1081, 1112, 1123, 1166, 1207], "ζ = 1": [97, 128, 141, 148, 178, 189, 225, 250, 259, 268, 275, 314, 329, 354, 385, 398, 423, 442, 444, 462, 525, 538, 552, 552, 621, 743, 975, 1047, 1075, 1090, 1136, 1158, 1200]}, "(0, ζ, 0)": {"ζ = 0": [0, 0, 0, 78, 144, 196, 206, 214, 248, 253, 258, 358, 371, 383, 397, 414, 432, 435, 460, 484, 524, 536, 551, 571, 604, 727, 951, 1050, 1095, 1122, 1135, 1142, 1209], "ζ = 1/2*": [47, 81, 109, 147, 172, 187, 205, 227, 232, 276, 282, 329, 335, 377, 397, 401, 425, 439, 461, 472, 526, 540, 542, 564, 614, 735, 961, 1048, 1090, 1107, 1128, 1153, 1205], "ζ = 1": [97, 128, 141, 148, 178, 189, 225, 250, 259, 268, 275, 314, 329, 354, 385, 398, 423, 442, 444, 462, 525, 538, 552, 552, 621, 743, 975, 1047, 1075, 1090, 1136, 1158, 1200]}, "(0, 0, ζ)": {"ζ = 0": [0, 0, 0, 68, 150, 196, 214, 229, 248, 248, 253, 371, 383, 397, 398, 414, 432, 435, 466, 481, 524, 544, 551, 571, 572, 727, 954, 1050, 1080, 1122, 1127, 1135, 1238], "ζ = 1/4": [52, 91, 110, 134, 170, 191, 200, 216, 257, 267, 276, 347, 368, 386, 388, 414, 414, 421, 448, 475, 522, 551, 559, 569, 584, 731, 967, 1044, 1086, 1108, 1126, 1129, 1239], "ζ = 1/2": [53, 136, 157, 172, 180, 183, 193, 250, 267, 281, 315, 321, 335, 362, 371, 381, 410, 421, 434, 467, 521, 559, 565, 581, 583, 735, 981, 1038, 1094, 1097, 1111, 1131, 1240]}}, "density_of_states": {"bin_width_cm-1": 100, "percent_of_modes": [4, 14, 15, 15, 13, 12, 3, 3, 0, 3, 7, 10, 2], "percent_imaginary": 0.1}, "mean_frequency_cm-1": null, "zero_point_energy_meV_per_atom": null, "vibrational_entropy_J_per_K_mol_atoms": null, "isochoric_heat_capacity_J_per_K_mol_atoms": null}, "structure": {"cell": {"a": 6.462, "b": 8.288, "c": 4.507, "beta": 103.66}, "sites": [["Mg", "4g", 0, 0.3121, 0], ["P", "4i", 0.2198, 0, 0.4065], ["O", "2c", 0, 0, 0.5], ["O", "4i", 0.3811, 0, 0.7131], ["O", "8j", 0.2264, 0.1524, 0.2203]], "relaxed_in": "r²SCAN", "starting_structure": "a calculated one from the Materials Project"}, "ground_state": {"method": "r²SCAN", "program": "our DFT code", "energy_above_hull_meV_per_atom": 0, "magnetic_order": "none"}, "notes_on_the_results": {"notes": ["There are imaginary modes at 1 of the 9 wavevectors that were calculated. The lowest calculated mode is 28i cm⁻¹ at q = (1, 0, 1/2) ≡ (0, 1, 1/2). It has 89% of its kinetic energy on O. O moves furthest. So the crystal would distort at 0 K, unless zero-point motion prevents it. Heat can make such a structure stable, which harmonic phonons can't show.", "The sums over the modes don't count as values, since they need every mode to be real. With every imaginary mode taken as a real one of the same size, the sums over the zone give a mean frequency of 511 cm⁻¹, a zero-point energy of 95.0 meV per atom, and at 298 K an entropy of 15.1 and a heat capacity of 15.9 J/(K·mol of atoms). The lowest gap in the spectrum runs from 484 to 519 cm⁻¹."]}, "run_times": {"this_property": ["Our DFT code, r²SCAN single point, 23 runs (11 atoms, 128 k-points): 10 to 21 s each on 4 vCPUs (AMD EPYC), summing to 6.8 min.", "Our DFT code, r²SCAN single point, 104 runs: from 6 s (22 atoms, 64 k-points) to 26 s (44 atoms, 32 k-points) on 16 vCPUs (AMD EPYC), summing to 21 min.", "Our DFT code, r²SCAN DFPT permittivity and Born charges with their ground state (11 atoms, 80 k-points, further k-points of its own for the field's response): 8 s on 16 vCPUs (AMD EPYC).", "phonopy, phonon spectrum and thermal properties from given force constants (11 atoms): 4 s on 4 vCPUs (AMD EPYC).", "phonopy, phonon density of states from given force constants (11 atoms): 3 s on 4 vCPUs (AMD EPYC).", "phonopy, phonon dispersion from given force constants (11 atoms): 2 s on 4 vCPUs (AMD EPYC).", "Together these used 6.2 vCPU-hours."]}}